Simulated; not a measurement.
{"formula": "AgSbTe2", "space_group": "R-3m", "property": "core-level shift in X-ray photoemission", "of": {"line": "Ag 3d", "reference": "silver, in space group 225"}, "method": {"name": "r²SCAN without spin–orbit coupling, with a core electron lifted to the Fermi level on one atom in a supercell of 64 atoms, and the valence electrons relaxed (ΔSCF). Our own script subtracts the reference crystal's result", "program": "VASP 6.6.1", "known_error": "In our tests on 43 lines of metals it missed the measured shifts by 0.3 eV on average, and Pd's and Pt's in intermetallics were about 0.6 too high."}, "notes": ["A positive shift is a higher binding energy than the reference's. The initial-state part is from the level's depth in the ground state, and the screening part is positive where the hole is screened less well than in the reference. Satellites, vibrations and surfaces are left out.", "The level's depth is from the crystal's own cell, and the screening part from two runs of the supercell with the same settings, with the hole and without. There the hole's atom is a species of its own, and the others may have softer PAW files.", "The reference was calculated at its measured structure.", "The remaining notes are on the crystal's structure and ground state.", "r²SCAN+rVV10 puts Cu's and Ag's filled d levels too high, so such a compound's gap is typically 0.6 to 1.1 eV too narrow, and can close."], "values": {"binding_energy_from_the_fermi_level_eV": 368.13, "binding_energy_shift_eV": -0.17, "initial_state_part_eV": -0.42, "screening_part_eV": 0.25, "counted_from": "the Fermi level", "reference_counted_from": "the Fermi level"}, "structure": {"cell": {"a": 4.314, "c": 20.698}, "sites": [["Ag", "3a", 0, 0, 0], ["Sb", "3b", 0, 0, 0.5], ["Te", "6c", 0, 0, 0.2541]], "relaxed_in": "r²SCAN+rVV10", "starting_structure": "a calculated one from the Materials Project"}, "ground_state": {"method": "r²SCAN+rVV10", "program": "our DFT code", "energy_above_hull_meV_per_atom": 11, "magnetic_order": "none"}, "run_times": {"this_property": ["VASP, r²SCAN ground state with its core levels, 2 runs: 19 s (1 atom, 23×23×23 k-mesh) and 1.7 min (4 atoms, 2,048 k-points) on 16 vCPUs (AMD EPYC).", "VASP, r²SCAN ΔSCF core-level binding energy from a ground state and a core-hole run, 2 runs: 3.0 min (27 atoms, 4×4×4 k-mesh) and 19 min (64 atoms, 3×3×3 k-mesh) on 16 vCPUs (AMD EPYC).", "Together these used 6.4 vCPU-hours.", "Its runs, timed or not, include those on its reference."]}}